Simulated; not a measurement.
{"formula": "SrCa2", "space_group": "P4/nmm", "property": "plasma frequency and Fermi velocity", "method": {"name": "r²SCAN", "program": "The DFT code and BoltzTraP2 26.3.1", "known_error": "In our tests on 28 metals, its plasma frequencies missed the measured ones by 13% in the median and were mostly too high, most of all in the magnets Fe and FeSn, at 1.7 and 2.6 times the measured."}, "notes": ["BoltzTraP2 interpolated the bands from 1296 irreducible k-points. The sums over the Fermi surface are at 300 K, without spin–orbit coupling. The plasma frequency is Drude's, unscreened. All electrons are taken to have one mean free path λ, which isn't calculated. Correlations that make electrons heavier are left out.", "These are the figures of the magnetic order that is given, and can change much with that order."], "caution": "The crystal's structure or ground state is in some doubt; see the notes after the results.", "structure": {"origin_choice": 2, "cell": {"a": 4.085, "c": 17.039}, "sites": [["Sr", "2c", 0.25, 0.25, 0.0955], ["Ca", "2c", 0.25, 0.25, 0.4234], ["Ca", "2c", 0.25, 0.25, 0.7311]], "relaxed_in": "r²SCAN", "starting_structure": "a calculated one from the Alexandria database"}, "values": {"plasma_frequency_eV": 3.46, "rms_fermi_velocity_1e5_m_per_s": 4.36, "resistivity_times_mean_free_path_1e-16_ohm_m2": 19.9, "lowest_plasma_frequency_eV": 3.29, "highest_plasma_frequency_eV": 3.55, "resistivity_times_mean_free_path_along_best_axis_1e-16_ohm_m2": 19.2, "resistivity_times_mean_free_path_along_worst_axis_1e-16_ohm_m2": 21.7}, "ground_state": {"method": "r²SCAN", "program": "dft", "energy_above_hull_meV_per_atom": 19, "magnetic_order": "ferromagnetic", "kind_of_order_is_decided_in_this_method": false}, "notes_on_the_results": {"notes": ["The plasma frequency is 3.55 eV in the ab plane and 3.29 along c, with a root mean square of 3.46.", "The resistivity times λ is 19.2 × 10⁻¹⁶ Ω m² in the ab plane and 21.7 along c, with a harmonic mean of 19.9.", "The mean plasma frequency is 2.33 eV for the majority spin and 2.56 eV for the minority spin, which add in squares. In these sums the two spins have 0.45 and 0.69 states per eV and atom, with root-mean-square velocities of 4.69 and 4.14 × 10⁵ m/s. With one relaxation time, the current's spin polarisation is 9%, in favour of the minority spin.", "The remaining notes are on the crystal's structure and ground state.", "The magnetic order is undecided, since a rougher run with opposed spins, which are slight within the atomic spheres, ended near or below parallel spins and wasn't followed up. DFT often gives a metal weak moments that the real one lacks, so this one's may not be real."]}, "run_times": {"this_property": ["r²SCAN single point with band energies, 9 runs (6 atoms, 288 k-points, spin-polarised): from 15 s (bands at 207 k-points) to 51 s (bands at 320 k-points) on 16 vCPUs, summing to 4.1 min.", "BoltzTraP2, band interpolation and Boltzmann transport, 5 runs (6 atoms, 18 bands): from 4 s (40 irreducible k-points) to 15 s (1,296 irreducible k-points) on 4 vCPUs (AMD EPYC), summing to 36 s.", "Together these used 68 vCPU-minutes."]}}